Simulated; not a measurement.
{"formula": "Y3CuAl5", "space_group": "P-62m", "property": "plasma frequency and Fermi velocity", "method": {"name": "r²SCAN", "program": "The DFT code and BoltzTraP2 26.3.1", "known_error": "In our tests on 28 metals, its plasma frequencies missed the measured ones by 13% in the median and were mostly too high, most of all in the magnets Fe and FeSn, at 1.7 and 2.6 times the measured."}, "notes": ["BoltzTraP2 interpolated the bands from 231 irreducible k-points. The sums over the Fermi surface are at 300 K, without spin–orbit coupling. The plasma frequency is Drude's, unscreened. All electrons are taken to have one mean free path λ, which isn't calculated. Correlations that make electrons heavier are left out."], "structure": {"cell": {"a": 6.989, "c": 4.315}, "sites": [["Y", "3f", 0.4086, 0, 0], ["Cu", "1a", 0, 0, 0], ["Al", "2d", "1/3", "2/3", 0.5], ["Al", "3g", 0.7662, 0, 0.5]], "relaxed_in": "r²SCAN", "starting_structure": "a calculated one from the Alexandria database"}, "values": {"plasma_frequency_eV": 3.27, "rms_fermi_velocity_1e5_m_per_s": 4.05, "resistivity_times_mean_free_path_1e-16_ohm_m2": 20.5, "lowest_plasma_frequency_eV": 2.9, "highest_plasma_frequency_eV": 3.44, "resistivity_times_mean_free_path_along_best_axis_1e-16_ohm_m2": 18.8, "resistivity_times_mean_free_path_along_worst_axis_1e-16_ohm_m2": 25.0}, "ground_state": {"method": "r²SCAN", "program": "dft", "energy_above_hull_meV_per_atom": 13, "magnetic_order": "none"}, "notes_on_the_results": {"notes": ["The plasma frequency is 3.44 eV in the ab plane and 2.90 along c, with a root mean square of 3.27. On their own k-mesh, these sums have 0.51 states per eV and atom at the Fermi level.", "The resistivity times λ is 18.8 × 10⁻¹⁶ Ω m² in the ab plane and 25.0 along c, with a harmonic mean of 20.5."]}, "run_times": {"this_property": ["r²SCAN single point with band energies, 2 runs (9 atoms, 324 k-points): 18 s (bands at 48 k-points) and 23 s (bands at 112 k-points) on 4 vCPUs (AMD EPYC).", "r²SCAN single point with band energies, 3 runs (9 atoms, 324 k-points): from 9 s (bands at 231 k-points) to 14 s (bands at 320 k-points) on 16 vCPUs (AMD EPYC), summing to 36 s.", "BoltzTraP2, band interpolation and Boltzmann transport, 3 runs (9 atoms, 5 bands): from 6 s (48 irreducible k-points) to 6 s (231 irreducible k-points) on 4 vCPUs (AMD EPYC), summing to 18 s.", "Together these used 14 vCPU-minutes."]}}